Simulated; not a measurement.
{"formula": "SrV2O6", "space_group": "C2/c", "property": "lattice thermal conductivity", "of": {"temperature_K": 600}, "method": {"name": "the phonons' Boltzmann equation by relaxation times, with three-phonon and isotope scattering, and wave-like tunnelling between branches, on forces from r²SCAN", "program": "The DFT code and phono3py 4.13, with our own scripts for the force constants", "known_error": "In our tests near 300 K, some in PBEsol, crystals that were too anharmonic for this method or had imaginary modes came out at 0.3 to 4 times the measured value."}, "notes": ["The crystal is taken as perfectly ordered, and any mixing of its elements on one kind of site, as in a solid solution, would usually lower the conductivity, and greatly if their masses differ widely.", "An element's sites are numbered in the order in which the structure lists them.", "Wavevectors q are in the reciprocal axes of the conventional cell.", "The remaining notes are on the crystal's structure and ground state.", "In our tests on thirteen oxides of pentavalent V, the gap in r²SCAN was from 13% narrower than the measured one to 30% wider, and more often wider."], "caution": "Some of these results are doubtful; see the notes after them.", "values": {"conductivity_W_per_m_K": null}, "structure": {"cell": {"a": 10.845, "b": 10.483, "c": 5.916, "beta": 109.01}, "sites": [["Sr", "4e", 0, 0.1231, 0.25], ["V", "8f", 0.2013, 0.4263, 0.2308], ["O", "8f", 0.1366, 0.0597, 0.6651], ["O", "8f", 0.1408, 0.4942, 0.45], ["O", "8f", 0.1598, 0.2757, 0.2019]], "relaxed_in": "r²SCAN", "starting_structure": "a calculated one from the Alexandria database"}, "ground_state": {"method": "r²SCAN", "program": "dft", "energy_above_hull_meV_per_atom": 22, "magnetic_order": "none"}, "notes_on_the_results": {"notes": ["The conductivity isn't settled, since the fitted force constants give imaginary phonons, among them one of 12i cm⁻¹ at q = (0, 0, 1/6) (in the Brillouin zone of C2/c), moving the atoms mostly along b, with 36% of its kinetic energy on O (15% on O3 and 12% on O2), 36% on V and 28% on Sr, so the crystal may be unstable at 0 K in this method, though the error from the fit or the k-points can be as large in a soft mode.", "With the imaginary modes simply left out, phono3py gives 1.3 W/(m K) at 600 K, as a mean over directions, with principal values from 0.88 to 2.2. That is by relaxation times and tunnelling, and without four-phonon scattering. It may be far off, and counts as no value. In our test in DFT, five real crystals with modes of up to 110i cm⁻¹ came out at 0.3 to 1.9 times their measured conductivities.", "Its harmonic spectrum, by frozen waves, leaves it unsettled whether any mode is imaginary.", "The remaining notes are on the crystal's structure and ground state.", "The crystal lies 22 meV per atom above another structure of this formula, a measured one (COD 1540209) in space group Pnma."]}, "run_times": {"this_property": ["Drawing of randomly displaced supercells: 2 s on 4 vCPUs (Intel Xeon).", "r²SCAN single point, 64 runs: from 10 s (90 atoms, 2 k-points) to 33 s (90 atoms, 2×2×2 k-mesh) on 16 vCPUs, summing to 15 min.", "r²SCAN single point, 18 runs: from 19 s to 30 s (both of those: 54 atoms, 4 k-points) on 4 vCPUs (AMD EPYC), summing to 7.6 min.", "r²SCAN DFPT permittivity and Born charges with their ground state (18 atoms, 36 k-points, further k-points of its own for the field's response): 12 s on 16 vCPUs (AMD EPYC).", "phono3py, harmonic phonons, after a fit of force constants to given forces (18 atoms, 350 q-points): 1.9 min on 16 vCPUs (AMD EPYC).", "phono3py, phonon Boltzmann transport by relaxation times with three-phonon scattering, after a fit of force constants to given forces (18 atoms, 350 q-points): 4.0 min on 16 vCPUs (AMD EPYC).", "Together these used 6.3 vCPU-hours."]}}